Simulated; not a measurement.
{"formula": "Zn(IO3)2", "space_group": "P2_1", "property": "Pockels effect", "method": {"name": "r²SCAN perturbation theory for χ⁽²⁾, the Raman tensors, the Born charges and the vibrations at Γ, in a clamped cell at 0 K and at low optical frequency", "program": "The DFT code, with our own scripts for combining those by Veithen, Gonze and Ghosez's formula", "known_error": "In our tests on ten bulk crystals with gaps over 1.5 eV in r²SCAN, a main entry was typically 16% from the measured one and 0.6 to 1.3 times it, but three or four times off against films of AlN and GaN, and other entries were rougher."}, "notes": ["r is in Voigt's notation, with x, y and z along a, b and c. Symmetry gives the entries that aren't listed, and all change sign in the inverted crystal.", "Each largest value is over all polarisations of the light and directions of the field. The field's sense, which isn't given, is the one that makes r positive, and its parts' signs follow that.", "A field E changes the refractive index n by −n³rE/2.", "The electrons' and the ions' parts are given for the six largest entries only.", "r²SCAN can make the gap of an oxide of Zn far too narrow and the electrons' response too large, as in our tests it made ZnO's d₃₃ three times what Zu et al. (arXiv:2304.14532) measured.", "The values leave out spin–orbit coupling.", "The remaining notes are on the crystal's structure and ground state.", "The gap in r²SCAN is typically 20 to 30% too narrow, by our tests."], "structure": {"cell": {"a": 5.493, "b": 5.176, "c": 9.42, "beta": 90.47}, "sites": [["Zn", "2a", 0.2312, 0, 0.2449], ["I", "2a", 0.2629, 0.433, 0.5669], ["I", "2a", 0.2698, 0.9139, 0.8995], ["O", "2a", 0.0129, 0.769, 0.3751], ["O", "2a", 0.0929, 0.7167, 0.776], ["O", "2a", 0.1507, 0.7902, 0.066], ["O", "2a", 0.338, 0.2219, 0.419], ["O", "2a", 0.4465, 0.2318, 0.1036], ["O", "2a", 0.4704, 0.2828, 0.6948]], "relaxed_in": "r²SCAN", "starting_structure": "a calculated one from the Materials Project"}, "values": {"largest_r_pm_per_V": 9.04, "largest_n3r_pm_per_V": 65.4, "largest_n3r_over_the_permittivity_along_the_field_pm_per_V": 8.8, "of_the_largest_r": {"light_polarised": "at θ = 54° from z and φ = 81° from x", "field": "at θ = 50° from z and φ = 83° from x", "electrons_part_pm_per_V": 2.96, "ions_part_pm_per_V": 6.08, "clamped_permittivity_along_the_field": 7.65, "vibrations_that_give_most": [{"frequency_cm-1": 321, "part_pm_per_V": 1.0, "kinetic_energy": "88% on O and 12% on I"}, {"frequency_cm-1": 768, "part_pm_per_V": 0.97, "kinetic_energy": "94% on O"}, {"frequency_cm-1": 417, "part_pm_per_V": 0.85, "kinetic_energy": "90% on O"}]}, "of_the_largest_n3r_over_the_permittivity": {"light_polarised": "at θ = 50° from z and φ = 74° from x", "field": "at θ = 64° from z and φ = 82° from x", "refractive_index": 1.938, "r_pm_per_V": 8.66, "electrons_part_pm_per_V": 2.83, "ions_part_pm_per_V": 5.83, "clamped_permittivity_along_the_field": 7.16, "vibrations_that_give_most": [{"frequency_cm-1": 768, "part_pm_per_V": 1.12, "kinetic_energy": "94% on O"}, {"frequency_cm-1": 321, "part_pm_per_V": 1.11, "kinetic_energy": "88% on O and 12% on I"}]}, "r_pm_per_V": {"r22": -7.96, "r43": -6.02, "r61": -5.35, "r32": -5.06, "r12": -4.1, "r63": -0.58, "r41": 0.2, "r52": -0.06}, "electrons_parts_pm_per_V": {"r22": -2.51, "r43": -2.05, "r61": -1.79, "r32": -1.75, "r12": -1.55, "r63": 0.03}, "ions_parts_pm_per_V": {"r22": -5.45, "r43": -3.96, "r61": -3.56, "r32": -3.31, "r12": -2.54, "r63": -0.61}, "refractive_indices_for_light_polarised": {"along b": 1.871, "at θ = 72° from z and φ = 180° from x": 2.008, "at θ = 18° from z and φ = 0° from x": 2.029}}, "ground_state": {"method": "r²SCAN", "program": "dft", "energy_above_hull_meV_per_atom": 0, "magnetic_order": "none"}, "notes_on_the_results": {"notes": ["The electrons' response keeps r²SCAN's own gap, which is about 3.8 eV on its k-mesh, though a mesh can miss the band edges. The cell is clamped, as above its acoustic resonances, so the part that a piezoelectric strain adds is left out.", "The product n³r is largest for about the same light and field as r."]}, "run_times": {"this_property": ["r²SCAN DFPT Raman tensors and χ⁽²⁾ with their ground state (18 atoms, 18 k-points, 48-point k-mesh for the density and further k-points of its own for the field's response): 2.1 min on 16 vCPUs (Intel Xeon).", "r²SCAN DFPT Γ-point phonons, permittivity and Born charges with their ground state (18 atoms, 36 k-points, further k-points of its own for the field's response): 57 s on 16 vCPUs (AMD EPYC).", "Together these used 49 vCPU-minutes."]}}